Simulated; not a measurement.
{"material": "amorphous Al₃O₃N", "nominal_atomic_percent": {"Al": 42.86, "N": 14.29, "O": 42.86}, "how_its_cells_were_made": "The learned potential PET-MAD-S 1.6 cooled 6 melts of about 98 atoms (starting temperature 3500 to 3800 K) at 78 to 250 K/ps, with its pressure corrected to DFT's, to 45% of their starting temperature, and then to 300 K in a few ps. VASP, in r²SCAN+rVV10 without spin, then relaxed each glass's atoms and volume at 0 K. Springs kept the hot anions from pairing. So fast a quench leaves more disorder than a real glass has, and the composition may really crystallise or unmix.", "cell": "Number 4 of 6. One cell's values scatter about the glass's.", "atoms_in_the_cell": {"Al": 42, "N": 14, "O": 42}, "structure": {"method": "A learned potential's quench, last relaxed in r²SCAN+rVV10 by our DFT code.", "cubic_cell_side_angstrom": 10.129, "positions_angstrom": {"Al": [[4.71, 6.2, 1.81], [4.02, 5.1, 9.14], [0.09, 3.0, 6.27], [7.95, 7.91, 5.42], [8.77, 5.51, 8.12], [3.16, 6.48, 7.0], [0.22, 3.66, 3.13], [5.51, 2.7, 9.73], [6.62, 9.82, 8.36], [0.31, 8.37, 3.68], [2.64, 1.48, 2.8], [6.89, 0.88, 5.4], [1.49, 6.04, 2.23], [4.86, 9.29, 3.33], [3.02, 2.33, 7.41], [5.43, 5.9, 4.52], [3.19, 7.34, 4.41], [4.38, 9.45, 6.47], [7.92, 9.42, 3.02], [6.49, 8.14, 0.88], [7.96, 2.47, 7.86], [0.25, 7.02, 6.47], [4.73, 1.91, 4.91], [6.9, 5.22, 9.8], [9.62, 3.45, 0.13], [8.92, 8.34, 8.78], [2.23, 2.79, 10.01], [10.1, 1.18, 1.98], [1.17, 8.89, 0.72], [8.24, 4.75, 5.2], [3.49, 4.0, 2.64], [6.48, 3.56, 2.98], [5.6, 4.09, 7.08], [3.79, 8.15, 9.39], [5.96, 7.09, 7.39], [0.44, 0.86, 9.06], [8.43, 6.19, 2.5], [2.24, 4.59, 5.21], [9.34, 9.96, 6.36], [1.82, 9.46, 6.46], [1.17, 6.15, 9.5], [6.82, 0.9, 1.21]], "N": [[5.13, 8.71, 8.01], [0.37, 8.69, 5.49], [5.25, 0.1, 5.04], [4.78, 5.66, 7.51], [3.8, 3.2, 9.03], [8.09, 8.86, 7.18], [3.1, 8.15, 6.08], [6.63, 3.6, 8.56], [2.83, 6.55, 8.87], [4.69, 7.4, 3.4], [10.02, 6.84, 8.31], [5.12, 4.75, 3.04], [8.64, 7.78, 3.47], [6.29, 9.5, 2.16]], "O": [[8.65, 4.82, 9.81], [3.01, 2.7, 1.51], [1.86, 4.47, 3.49], [3.56, 2.58, 3.87], [1.53, 5.83, 6.29], [9.1, 2.05, 9.17], [1.85, 3.18, 6.17], [5.26, 5.09, 0.29], [1.57, 2.11, 8.43], [10.0, 5.36, 2.41], [3.66, 5.68, 5.16], [0.98, 7.12, 0.87], [0.59, 9.52, 2.33], [7.72, 4.85, 3.45], [6.84, 1.16, 7.18], [6.32, 2.62, 1.42], [8.1, 9.93, 4.75], [3.35, 10.07, 2.93], [2.6, 9.26, 9.95], [6.47, 2.29, 4.3], [8.97, 4.02, 7.15], [6.54, 4.64, 5.66], [8.43, 0.62, 1.96], [1.66, 7.23, 3.53], [9.14, 1.63, 6.4], [1.02, 1.45, 0.56], [3.09, 0.59, 6.74], [8.85, 6.32, 5.85], [7.24, 6.37, 8.41], [9.69, 3.78, 4.77], [6.31, 7.22, 5.61], [7.26, 6.53, 1.2], [9.97, 9.4, 9.79], [3.05, 5.51, 1.6], [0.58, 10.06, 7.54], [6.11, 0.95, 9.69], [0.96, 1.89, 3.29], [4.52, 2.83, 6.41], [1.08, 4.31, 9.97], [4.86, 7.59, 0.57], [9.42, 2.94, 1.78], [7.44, 8.83, 9.72]]}}, "density": {"method": "The volume that VASP's r²SCAN+rVV10 gave after the learned potential's quench.", "known_error": "It was 4% from the measured density (root mean square) in 45 oxide glasses and dense films.", "g_per_cm3": 3.2}, "thermal_conductivity": {"method": "Calculated by the harmonic theory of Allen and Feldman, in r²SCAN+rVV10 without spin, by our plane-wave PAW DFT code. That relaxed the cell's atoms again at its volume, to 0.003 eV/Å, and found its force constants by perturbation theory, at 500 eV and Γ. They were interpolated to 4×4×4 wavevectors, with the long-ranged forces of the Born charges. A mode's diffusivity sums its couplings to the others by the heat flux, and we gave that sum's delta function a Gaussian's standard deviation of 1.6 meV, which is four spacings of the lower half of the modes. The modes have Bose–Einstein statistics, and the structure is frozen at every temperature. Anharmonicity, the long free paths of sound waves, any electrons' heat and a film's interfaces are left out.", "known_error": "It usually reads low, and it failed its check on films. For about 55 bulk oxide glasses at room temperature, it gave a median 0.8 of the measured value, and 0.65 to 1.1 for eight in ten. About a quarter of those were measured as diffusivities, which we multiplied by our own heat capacities. For 19 oxide and nitride films the median was 0.8 too, but that range was 0.5 to 1.6, and it predicted the changes between one laboratory's films no better than assuming none. In–Zn and In–Ga–Zn oxides read 0.45 to 0.75, and no oxide of Hf or Zr could be checked. Other temperatures are nearly unchecked, and the cold values can be much lower still, as Si₃N₄'s was at 100 K.", "cautions": ["Some of these results are doubtful; see the notes after them."], "at_300_k_w_per_m_k": 1.63, "along_x_y_and_z_at_300_k_w_per_m_k": [1.65, 1.73, 1.51], "by_temperature_w_per_m_k": {"100 K": 0.579, "150 K": 0.954, "200 K": 1.25, "250 K": 1.47, "300 K": 1.63, "400 K": 1.84, "500 K": 1.96, "600 K": 2.04}, "notes_on_the_results": {"cautions": ["In this cell, halving or doubling the Gaussian changes the value at 100 K by 14%."]}}, "dielectric_response": {"method": "Perturbation theory in r²SCAN+rVV10 by our DFT code, on a shifted 2×2×2 mesh, with the ions' part from the harmonic modes at Γ. One soft mode can dominate that part in a cell.", "known_error": "These weren't themselves checked against measurements. In 356 oxide cells both constants were a median 2% above those of a method in VASP, whose static constant erred by about 25% against measured oxides. That one was 1.6 to 1.8 times too high for five of nine films with much La or Zr, and only 0.4 to 0.6 of the four highest measured constants, those of Nb₂O₅, SrTa₂O₆, LaLuO₃ and a bismuth borate.", "electronic_dielectric_constant": 3.24, "static_dielectric_constant": 9.01, "mean_born_charges_e": {"Al": 2.72, "N": -2.24, "O": -1.97}}, "notes_on_the_results": {"remarks": ["1 of the 6 melts showed Bragg peaks at first, and ended amorphous only when cooled again, faster."]}, "run_times": ["r²SCAN+rVV10 relaxation, perturbation theory with a field and Allen–Feldman sums in our DFT code (98 atoms): 343 s on 16 vCPUs (AMD EPYC)."]}